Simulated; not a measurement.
{"formula": "ScSbSe3", "space_group": "P2_1/m", "property": "point defect", "of": {"defect": "interstitial H"}, "method": {"name": "DD-RSH-CAM supercell at one k-point, with the atoms held where r²SCAN+rVV10 left them after a search in PBEsol, and corrected for its size", "program": "VASP 6.6.1, with our DFT code for the band gap and the permittivities, and pydefect 0.10.1 for the correction", "known_error": "Hydrogen's levels were 0.13 eV from measured ones on average in eight semiconductors."}, "notes": ["Charges from +1 to −1 were calculated, in a supercell of 50 atoms whose images lie 10.5 Å apart. There, at one mean-value k-point, away from Γ, VASP relaxed eleven defect structures with PBEsol, and then, with r²SCAN+rVV10, the best at each charge that the defect held. A relaxation stops, often at its first step in the second functional, once it is predicted to gain under 4 meV more in the first or 8 meV in the second, and that gain is counted. One that runs out of steps may have up to 50 meV left. The size correction (after Kumagai and Oba) uses a static permittivity of 8 to 26 by axis.", "Only its likeliest places were calculated, so a lower one may have been missed. Only the nearest neighbours are listed, so longer bonds may be left out.", "The remaining notes are on the crystal's structure and ground state.", "Without spin–orbit coupling, a narrow gap in r²SCAN+rVV10 of a compound of Sb, Te, Hg or Tl can be too wide as well as too narrow."], "caution": "Some of these results are doubtful; see the notes after them.", "values": {"host_band_gap_eV": 1.24, "stable_charges": null, "transition_levels": [{"charges": "+1/-1", "above_valence_band_eV": null, "below_conduction_band_eV": null}]}, "structure": {"cell": {"a": 7.007, "b": 3.888, "c": 9.657, "beta": 89.94}, "sites": [["Sc", "2e", 0.0688, 0.25, 0.326], ["Sb", "2e", 0.4195, 0.25, 0.7017], ["Se", "2e", 0.0876, 0.25, 0.8323], ["Se", "2e", 0.397, 0.25, 0.1587], ["Se", "2e", 0.7772, 0.25, 0.5095]], "relaxed_in": "r²SCAN+rVV10", "starting_structure": "a calculated one from the Alexandria database"}, "ground_state": {"method": "r²SCAN+rVV10", "program": "our DFT code", "energy_above_hull_meV_per_atom": 27, "magnetic_order": "none"}, "notes_on_the_results": {"notes": ["VASP then ran DD-RSH-CAM on two of the defect's structures and on the perfect cell, with the atoms held. Those are the states that were stable in r²SCAN or might become so, and the hybrid hasn't tested any other charge. The valence-band top is the perfect cell's highest level, moved by r²SCAN's step from its k-point to the true top, and the gap of 1.2 eV is DD-RSH-CAM's by our DFT code. These values leave out spin–orbit coupling, which narrows the ground state's gap by 0.04 eV. DD-RSH-CAM's share of exact exchange falls from 100% at short range to 10% at long range, which is the inverse of the crystal's electronic permittivity, and is half way between at 0.4 Å.", "As the Fermi level rises through the gap, the defect's charge seems to go from +1 to −1. (+1/−1) isn't settled: at a charge of 0, its electron might trap itself in so polar a crystal, and no distortion that would trap it was calculated. Whatever that state's energy, the charges +1 and −1 cross 0.71 eV above the valence-band top and 0.53 eV below the conduction-band bottom, so the donor level is at least that deep. The charge of −1 may not be stable at all, since the state at a charge of 0 may lie lower.", "Counting from the valence-band top, the study from r²SCAN+rVV10's energies, in HSE06's gap of 1.1 eV, has (+1/−1) at 0.49 eV. That puts (+1/−1) 0.64 eV below HSE06's conduction-band bottom.", "At a charge of +1, it has 1 Se at 1.48 Å. At a charge of −1, it has 2 Sb at 1.96 to 2.19 Å and 1 Sc at 2.05 Å."]}, "run_times": {"this_property": ["Our DFT code, r²SCAN DFPT permittivity and Born charges with their ground state (10 atoms, 96 k-points, further k-points of its own for the field's response): 43 s on 16 vCPUs (AMD EPYC).", "Our DFT code, RPA@r²SCAN dielectric matrix at one q-point with its ground state (10 atoms, 2 k-points, 1,098 empty bands, 150 eV screening cutoff): 21 s on 16 vCPUs (AMD EPYC).", "Our DFT code, DD-RSH-CAM single point (10 atoms, 72 k-points): 3.6 min on 16 vCPUs (AMD EPYC).", "Our DFT code, DD-RSH-CAM's screened stand-in single point with band energies (10 atoms, 72 k-points, bands at 2 k-points): 3.4 min on 16 vCPUs (AMD EPYC).", "Our DFT code, r²SCAN single point, 2 runs (10 atoms): 7 s (36 k-points) and 13 s (144 k-points) on 4 vCPUs (AMD EPYC).", "Our DFT code, r²SCAN single point with band energies (10 atoms, 96 k-points, bands at 139 k-points): 12 s on 16 vCPUs (AMD EPYC).", "Our DFT code, r²SCAN single point with band energies, 2 runs (10 atoms): 13 s (72 k-points, bands at 4 k-points) and 18 s (96 k-points, bands at 40 k-points) on 4 vCPUs (AMD EPYC).", "Our DFT code, HSE06 single point with band energies (10 atoms, 72 k-points, bands at 2 k-points): 2.9 min on 16 vCPUs (AMD EPYC).", "Our DFT code, r²SCAN DFPT Γ-point phonons, permittivity and Born charges with their ground state (10 atoms, 96 k-points, further k-points of its own for the field's response): 82 s on 16 vCPUs (AMD EPYC).", "pydefect, finite-size charge corrections, 17 runs: 2 to 3 s each on 4 vCPUs, summing to 46 s.", "Its runs, timed or not, include those on the perfect crystal, and the semilocal search for the defect's structures."]}}